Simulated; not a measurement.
{"formula": "Mn4CoRu", "space_group": "Cmmm", "property": "optical response and colour of a metal", "method": {"name": "r²SCAN", "program": "dft", "known_error": "In our tests on 21 metals, its reflectance near 633 nm missed the measured one by 4 percentage points in the median, but by 19 to 28 in copper, TiN and AuAl₂, and in an earlier test by 38 in VN."}, "notes": ["The spectrum is that of independent particles, without local fields or spin–orbit coupling. The free electrons' damping isn't calculated, but taken as 0.1 eV. The transitions between bands are smeared by 0.1 eV, and their lifetimes, which would smooth peaks and dips, are left out.", "A reflectance is a flat surface's at normal incidence, and the colour is that of its mirror reflection in daylight. They and ε are means over polarisations. The film is free-standing and has that mean ε, and the sunlight is AM1.5G. The sphere is far smaller than the wavelength, and a value for a range is a mean over photon energy.", "These are the figures of the magnetic order that is given, and can change much with that order. The plasma energy and colour can be far off if the moments are false.", "The lowest plasmon is taken as the first energy at which ε₁ rises through zero with an ε₂ under 2, or under 5 if that zero is sharp. The strongest peak of energy loss can lie far higher. Over 8 eV ε₁ often grazes zero, so the plasmon can be many eV wide, and another zero could have counted. Its energy hasn't been tested against measurement.", "The remaining notes are on the crystal's structure and ground state.", "r²SCAN puts the magnetic metals Cr, Fe and Co too low in energy beside many of their compounds, so one that has been made can seem unstable, most of all where that element is among its competing phases.", "r²SCAN can give a metal moments that are too large, or that the real one lacks, and can choose the wrong order.", "r²SCAN's large moments on Mn made several metals' volumes over 5% too large in our tests."], "caution": "The crystal's structure or ground state is in some doubt; see the notes after the results.", "values": {"unscreened_plasma_energy_of_free_electrons_eV": 3.95, "least_unscreened_plasma_energy_over_polarisations_eV": 2.87, "polarisation_of_plasmon_and_onset": "along a", "lowest_plasmon_eV": 12.97, "interband_onset_eV": null, "reflectance_percent": {"450 nm": 60, "550 nm": 58, "633 nm": 60, "650 nm": 60}, "permittivity_at_633_nm": {"ε1": 2.5, "ε2": 33}, "interband_ε2": {"0.5 eV": 25, "0.75 eV": 32, "1 eV": 30, "1.25 eV": 31, "1.5 eV": 34, "2 eV": 31, "3 eV": 22, "5 eV": 8.3}, "colour_CIELAB": {"L*": 81, "a*": 2, "b*": -1, "C*": 3}, "sunlight_absorbed_by_an_opaque_piece_percent": 41, "daylight_through_a_10_nm_film_percent": 15, "width_of_hyperbolic_range_eV": 0.0, "absorption_of_a_small_sphere_in_water_um2_per_um3": {"400 to 700 nm": 9.7, "700 to 1350 nm": 3.5}, "mean_interband_ε2_from_800_to_2500_nm": 31}, "structure": {"cell": {"a": 3.842, "b": 11.18, "c": 3.688}, "sites": [["Mn", "4i", 0, 0.3387, 0], ["Mn", "4j", 0, 0.1588, 0.5], ["Co", "2a", 0, 0, 0], ["Ru", "2c", 0.5, 0, 0.5]], "relaxed_in": "r²SCAN", "starting_structure": "a calculated one from the Alexandria database"}, "ground_state": {"method": "r²SCAN", "program": "dft", "energy_above_hull_meV_per_atom": 80, "magnetic_order": "ferrimagnetic"}, "notes_on_the_results": {"notes": ["The free electrons' plasma energy is 3.95 eV (4.7 along a, 2.9 along b and 4.1 along c). The plasmon is given for light polarised along a, where the crystal conducts best. That polarisation's ε₁ first rises through zero at 0.69 eV, but with an ε₂ of 34 that is too damped to count as a plasmon. The lowest zero that is sharp, or has little loss, is the plasmon at 12.97 eV.", "Up to 8 eV, the mean ε₂ of the transitions between bands has a local peak of 37 at 1.7 eV. For light polarised along a, the ε₂ of the transitions between bands is already over 1 at 0.3 eV, the lowest energy that is looked at, so no onset is given. A clear window, in which it stays under 1 just above the plasmon, is looked for only where the plasmon lies under 5 eV.", "At 633 nm, by axis, ε is 5.1 + 26i along a, −0.28 + 41i along b and 2.7 + 31i along c. Depending on the polarisation, it reflects 55% along a, 64% along b and 59% along c, a contrast of 9 points.", "The absorption of a small sphere of it in water has no strong, clear peak between 0.5 and 5 eV, but rises to 63 μm² per μm³ by 5 eV. The sphere's plasmon needs ε₁ near −3.5 and a small ε₂.", "From 1.96 eV to 2.76 eV, ε₁ is negative for one polarisation and positive for another, and that is the widest of several such stretches. But to count as hyperbolic it has to be larger in size than ε₂ in both, and no such range is 0.05 eV wide. Within that stretch it comes nearest at 2.63 eV, where ε is 3.0 + 26i along a, −3.5 + 29i along b and −3.3 + 26i along c.", "The remaining notes are on the crystal's structure and ground state.", "The crystal's relaxation moved far from the starting structure.", "The crystal's relaxation began in space group P2/m with 6 atoms in the primitive cell, and ended within 0.03 Å of the higher symmetry of space group Cmmm."]}, "run_times": {"this_property": ["r²SCAN single point with independent-particle optics (6 atoms, 1,078 k-points, 539-point k-mesh for the optics, 104 bands, k·p interpolation between the k-points, spin-polarised): 38 s on 16 vCPUs (AMD EPYC)."]}}